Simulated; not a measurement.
{"formula": "CaAg8In4", "space_group": "I4/mmm", "property": "orbital make-up of the electronic states", "method": {"name": "r²SCAN, with Löwdin's projections of the states", "program": "our DFT code", "known_error": "In our tests on 61 crystals, our DFT code and VASP agreed within 0.05 eV on a centre and 1 point on a share nine times in ten, but another choice of orbitals often changes a share by 10 to 60% of itself, and typically moves a centre by 0.1 eV, or by 0.3 for an early metal's d and 0.7 for a metal's p."}, "notes": ["Our DFT code projects the states on free atoms' orbitals, made orthogonal by Löwdin's method, and our own script averages over energy, so counts and shares are approximate.", "A shell's centre is the mean energy of the middle 80% of its filled states, over all its element's atoms, and its marks are the means around their 10% and 90% points. Its count includes its share of the bonds, so a formally empty shell has one too.", "Energies are from the Fermi level, and states are counted down to −12 eV, or −17 for In 5s and In 5p. A shell may have gaps between its marks, so its centre is a mean and needn't be a level. Weight in a distant band can pull a mark far out, and the centre too.", "Densities of states are of both spins, and are converged to about 5%, except beside narrow peaks and in dips. Those at the Fermi level are averaged over about 0.1 eV, so beside a steep edge they take in its tail.", "The rest of the states lies in shells that aren't named, such as most elements' outer s, or in no orbital, as between the atoms. Most metals' empty p shells aren't projected on, so their neighbours' counts and shares take in part of that weight.", "The empty d shell of Ca is projected on for the shares, and not for the counts.", "The d shell of Ca is wide enough to take in part of the neighbours' states, so its weight at the Fermi level can be too high.", "These states are calculated without spin–orbit coupling, which would split In 5p."], "values": {"filled_shells": {"Ag 4d": {"electrons_per_atom": 9.8, "centre_eV": -5.05, "lower_mark_eV": -5.9, "upper_mark_eV": -4.1}, "In 5s": {"electrons_per_atom": 1.2, "centre_eV": -6.37, "lower_mark_eV": -8.9, "upper_mark_eV": -1.5}, "In 5p": {"electrons_per_atom": 2.8, "centre_eV": -3.2, "lower_mark_eV": -6.9, "upper_mark_eV": -0.5}}, "states_at_the_fermi_level_per_eV_per_atom": 0.3, "mean_states_per_eV_per_atom_in_ranges_from_the_fermi_level": {"−1.5 to 0 eV": 0.33, "−0.3 to 0 eV": 0.33, "0 to 0.3 eV": 0.28, "0 to 1.5 eV": 0.29}, "shares_at_the_fermi_level_percent": {"In 5p": 46, "Ca 3d": 12, "Ag 4d": 9, "In 5s": 8, "the rest": 25}, "states_at_the_fermi_level_per_eV_per_atom_of_its_element": {"Ca 3d": 0.48, "Ag 4d": 0.045, "In 5s": 0.081, "In 5p": 0.44}}, "structure": {"cell": {"a": 9.617, "c": 5.757}, "sites": [["Ca", "2a", 0, 0, 0], ["Ag", "8i", 0.3509, 0, 0], ["Ag", "8j", 0.2859, 0.5, 0], ["In", "8f", 0.25, 0.25, 0.25]], "relaxed_in": "r²SCAN", "starting_structure": "a calculated one from the Alexandria database"}, "ground_state": {"method": "r²SCAN", "program": "our DFT code", "energy_above_hull_meV_per_atom": 80, "magnetic_order": "none"}, "notes_on_the_results": {"notes": ["Within 1.5 eV of the Fermi level the density of states, per eV and atom and averaged over about 0.1 eV, is highest (0.36) at +0.80 eV. Within 1.5 eV of the Fermi level it is lowest (0.23) at +0.55 eV."]}, "run_times": {"this_property": ["Our DFT code, r²SCAN single point with density of states, 2 runs (13 atoms, 7×7×7 k-mesh, 13×13×13 k-mesh for the density of states): 55 to 69 s each on 16 vCPUs (Intel Xeon).", "Of these, the runs added for the analysis of the shells (methods run: r²SCAN) used 15 vCPU-minutes.", "Of these, the runs added for the analysis of the Fermi level (methods run: r²SCAN) used 18 vCPU-minutes.", "A calculation may also rest on runs that weren't added for it."]}}